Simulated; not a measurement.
{"formula": "Na2Cr2TiTe6", "space_group": "C2/m", "property": "electric field gradients and quadrupole couplings", "method": {"name": "r²SCAN+rVV10", "program": "dft", "known_error": "In our tests on 74 crystals, none a known magnet or with a U, 83 quadrupole couplings lay typically 10% from the measured ones, but small ones can be far off, and in four salts with nearly degenerate d orbitals Fe's Mössbauer splittings were mostly 1.6 to 3 times too large."}, "notes": ["The gradients are for atoms at rest. Vzz is the tensor's principal value of largest size. A coupling is the size of eQVzz/h, for the isotope's tabulated quadrupole moment Q (Stone, IAEA, INDC(NDS)-0833, 2021). A site's number counts its element's sites in the structure's order.", "Spin–orbit coupling is left out, which can move the gradients at and beside Te. In our tests it moved some heavy elements' by next to nothing, and Bi's in Bi₂Se₃ by over half.", "The gradients are those of the magnetic state, whose order, uneven filling of the orbitals or slight distortion can give a site a gradient or an asymmetry that the structure's symmetry forbids. Where it makes a site's atoms differ, the largest is given. An NQR line leaves out the hyperfine field of that order, which would split it.", "The remaining notes are on the crystal's structure and ground state.", "r²SCAN+rVV10 can give a metal moments that are too large, or that the real one lacks, and can choose the wrong order."], "caution": "Some of these results are doubtful; see the notes after them.", "values": {"sites": {"Na": {"Vzz_1e21_V_per_m2": -0.2, "asymmetry": 0.08, "Vzz_axis": "at 41° to its shortest bond (to Te)", "isotope": "23Na", "quadrupole_coupling_size_MHz": 0.511, "highest_NQR_line_MHz": 0.256}, "Cr": {"Vzz_1e21_V_per_m2": 0.43, "asymmetry": 0.8, "isotope": "53Cr", "quadrupole_coupling_size_MHz": 1.55, "highest_NQR_line_MHz": 0.854}, "Ti": {"Vzz_1e21_V_per_m2": 0.58, "asymmetry": 0.94, "isotope": "49Ti", "quadrupole_coupling_size_MHz": 3.44, "highest_NQR_line_MHz": 0.667}, "Te1": {"Vzz_1e21_V_per_m2": -8.85, "asymmetry": 0.91}, "Te2": {"Vzz_1e21_V_per_m2": 8.86, "asymmetry": 0.98}}}, "structure": {"cell": {"a": 6.862, "b": 11.856, "c": 7.83, "beta": 106.83}, "sites": [["Na", "4g", 0, 0.1646, 0], ["Cr", "4h", 0, 0.3317, 0.5], ["Ti", "2c", 0, 0, 0.5], ["Te", "4i", 0.2701, 0, 0.2925], ["Te", "8j", 0.239, 0.1675, 0.7082]], "relaxed_in": "r²SCAN+rVV10", "starting_structure": "a calculated one from the Alexandria database"}, "ground_state": {"method": "r²SCAN+rVV10", "program": "dft", "energy_above_hull_meV_per_atom": 34, "magnetic_order": "ferromagnetic", "kind_of_order_is_decided_in_this_method": false}, "notes_on_the_results": {"notes": ["At Cr, Ti, Te1 and Te2, a coarser mesh of k-points may change the gradient by up to a quarter, or by 0.04 × 10²¹ V/m² where it is small.", "Where the asymmetry is near 1, Vzz's sign and axis say little.", "The remaining notes are on the crystal's structure and ground state.", "The magnetic order is undecided, since the lowest states are too close to rank with confidence.", "The ground state's bands, in r²SCAN+rVV10, touch or overlap only slightly, and that functional can close a real gap.", "Spin–orbit coupling takes the ground state's density of states at the Fermi level from 0.11 to 0.16 per eV per atom."]}, "run_times": {"this_property": ["r²SCAN+rVV10 single point with electric field gradients, 2 runs (11 atoms, spin-polarised): 87 s (294 k-points) and 2.1 min (648 k-points) on 16 vCPUs (Intel Xeon)."]}}